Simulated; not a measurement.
{"fragment": "SiH2Cl", "formula": "SiH2Cl", "covered_by": "Ir*, 30 in the cell, or 19.1 a nm²", "face": "IrSi(011)", "about": "Part of a network of reactions for the thermal atomic layer deposition of IrSi on itself. The slab was cut from the crystal at rev-vdW-DF2's lattice (a = 5.556, b = 3.295, c = 6.265 Å), and is 7.4 Å thick, with its lowest 50% of atoms held and Si outermost. In rev-vdW-DF2 it had the lowest surface energy, by only 1 to 3%, of 38 endings of 9 low-index faces that aren't polar, each in its smallest cell, at chemical potentials midway between those of the film's equilibria with its two neighbouring solids. In rev-vdW-DF2's tests of this slab with Cl, CO and an adatom, a finer k-mesh than the energies' moved an energy of adsorption by up to 0.03 eV (1.6%), and more held layers by 0.07 eV (4.1%), where the percentages are of those energies' mean size.", "method": "Plane-wave PAW DFT in our DFT code. rev-vdW-DF2 made the structures and vibrations, from starts that learned potentials proposed, and r²SCAN+rVV10, optB88-vdW and RPBE are single points on those structures. optB88-vdW is close kin to rev-vdW-DF2, so their agreement shows little. RPBE has no dispersion, so it binds large fragments too weakly, to the slab and to each other. A star marks what is adsorbed. Energies are electronic, with no zero-point energy unless they say so. PET-MAD ran with D3 dispersion. The slab is Ir48Si48, with its lowest 48 atoms held, in a cell of 1.57 nm² by 27.5 Å, with a dipole correction. Its k-mesh is 2×2 shifted for structures and 2×2 shifted for energies, which are extrapolated from a Gaussian smearing of 0.2 eV. Each energy had a search for lower electronic states. rev-vdW-DF2's also tested for a magnet, and the other methods have spin only where it found one. In a bond or a structure the slab's atoms are marked (s) and the layer's (l), and z is from the slab's highest atom under the layer alone. Atoms count as bonded within 1.22 times the sum of their covalent radii plus 0.1 Å, and hollows of different stacking aren't told apart. Wavenumbers are with the slab held still, so by the reduced mass the stretch of a bond to one of its atoms is too low, by up to about half where that atom is much the lighter. The layer is held still too, so the stretch of a heavy atom's bond to one of its light atoms can be several times too low. The layer serves as the surface. Its atoms stay near their places in the lowest arrangement found in which all touch the slab, and none of the slab's moves by over about 1.8 Å. Each energy is taken against that layer alone. Whatever the equation names is added to the whole layer. Whether such a layer would form, or last at a process's temperature, isn't tested here.", "the_layer_alone_in_rev-vdW-DF2": {"copies_by_their_bonds": {"Ir to 1 Si": 10, "Ir to 1 Ir and 2 Si": 6, "no bond to the slab": 4, "Ir to 1 Ir": 2, "Ir to 1 Ir and 1 Si": 2, "Ir to 2 Ir and 1 Si": 2, "Ir to 4 Ir and 2 Si": 2, "Ir to 4 Ir and 3 Si": 2}, "contacts_of_bonding_length_between_copies": {"Ir–Ir": 92}}, "known_errors": ["Against 9 binding energies of H, O and small molecules on Ru, Rh and Ir, derived from measurements, the mean absolute error was 0.33 eV (29% of the mean size) in rev-vdW-DF2, 0.49 (43%) in r²SCAN+rVV10, 0.33 (29%) in optB88-vdW and 0.29 (25%) in RPBE. In rev-vdW-DF2, all of them were too strong. RPBE's error is mostly that of NH₃ and two alkanes, which it binds too weakly or not at all. In rev-vdW-DF2, 7 differences between them of over 0.2 eV (0.61 on average) were 25% off, and 100% had the right sign. So rev-vdW-DF2 missed our pass mark (0.2 eV and 25%, with differences under 50% off and 85% right in sign). Trends between faces are barely tested. No measured case had a halogen, a precursor or a large ligand, or was on Mo or a compound.", "That check is of clean faces. Among spectators only two values were checked, water's binding among O on Ru and CO's barrier to burning among O on Rh (with 0.44 of a layer, against the measured 0.5), and the mean absolute error was 0.18 eV (20% of the mean size) in rev-vdW-DF2, 0.33 (37%) in r²SCAN+rVV10, 0.18 (21%) in optB88-vdW and 0.27 (30%) in RPBE. These are too few for a pass.", "A lower arrangement may exist. A fragment that is no step's reactant has seldom had such a start.", "Of 161 random states and tops on covered faces, a search twice as long from another seed found one lower by over 0.1 eV for 29 (18%), by 1.12 eV at most, and only a higher one for 25. It found one for 1 of the 2 that had none.", "In 14 random cases with no spin in the narrower cells, VASP's r²SCAN+rVV10 gave the saddles' heights over their two ends within 0.008 eV of this program's on average (1.0% of their mean size), and 0.04 eV at worst."], "search": "The learned potential PET-MAD relaxed 40 starts, and then 16 changes to the lowest. Another learned potential relaxed the lowest again, with more starts. DFT relaxed 5 of the proposed structures.", "reaction": "SiH4(g) + HCl(g) → SiH2Cl* + 1.5 H2(g)", "its_energy_eV": {"covered": {"rev-vdW-DF2": -2.58, "r²SCAN+rVV10": -2.78, "optB88-vdW": -2.67, "RPBE": -1.75, "range": "1.03 eV, 42% of their mean size (0.20 eV without RPBE)", "signs": "agree"}, "clean": {"rev-vdW-DF2": -2.43, "r²SCAN+rVV10": -2.7, "optB88-vdW": -2.32, "RPBE": -1.65}}, "rise_from_the_clean_face_eV": {"rev-vdW-DF2": -0.15, "r²SCAN+rVV10": -0.08, "optB88-vdW": -0.35, "RPBE": -0.1, "range": "0.27 eV, 159% of their mean size (0.27 eV without RPBE)", "signs": "agree"}, "in_rev-vdW-DF2": {"bonded": "Si to 1 Ir; Cl to 1 Ir", "bonded_on_the_clean_face": "Si to 2 Ir; H to 1 Ir; Cl to 1 Si", "bonds_to_the_slab_Å": {"Si1–Ir(l)": [2.3], "Cl4–Ir(l)": [2.69]}, "own_bonds_Å": {"Si1–H2": 1.49, "Si1–H3": 1.49, "Si1–Cl4": 2.17}, "bader_charge_e": 0.5, "bader_charges_e": {"Si1": 2.44, "H2": -0.63, "H3": -0.63, "Cl4": -0.68}, "work_function_eV": {"the_layer_alone": 5.57, "with_it": 5.55}, "wavenumbers_cm-1": "37 61 85 136 335 402 471 653 764 906 2128 2140", "structure_Å": "Si1 0.00 0.00 4.19; H2 -1.12 -0.78 4.81; H3 1.19 -0.05 5.09; Cl4 -0.69 2.03 4.49; Ir(l) 0.34 -0.47 1.97; Ir(l) -1.94 2.60 2.17"}, "doubts": ["Some of these results are doubtful; see the notes after them."], "notes_on_the_results": {"doubts": ["In rev-vdW-DF2 2 of 5 starts of SiH2Cl* didn't stay as they were. The lowest of those became SiHCl* + H*, 0.50 eV below the given state, which may be short-lived."]}, "run_times": ["a search for a fragment's layers with the learned potential PET-MAD (132 atoms): 4,849 s on 16 vCPUs (AMD EPYC).", "anneals by molecular dynamics, and relaxations with a learned potential, and not DFT (126 atoms): 136 s on one shared H100.", "relaxations with a learned potential, and not DFT, 2 runs (126 to 130 atoms): 2 to 19 s each on one shared H100.", "rev-vdW-DF2 relaxation of a slab in our DFT code, 10 runs (126 to 130 atoms): 366 to 928 s each on 16 vCPUs (AMD EPYC, Intel Xeon).", "rev-vdW-DF2 single point on a slab in our DFT code, with a search for lower electronic states, 4 runs (126 to 130 atoms): 56 to 1,202 s each on 16 vCPUs (AMD EPYC, Intel Xeon).", "a search for a fragment's poses with the learned potential PET-MAD (130 atoms): 326 s on 16 vCPUs (Intel Xeon).", "r²SCAN+rVV10 single point on a slab in our DFT code, with a search for lower electronic states, 2 runs (126 to 130 atoms): 240 to 242 s each on 16 vCPUs (AMD EPYC).", "optB88-vdW single point on a slab in our DFT code, with a search for lower electronic states, 2 runs (126 to 130 atoms): 52 to 75 s each on 16 vCPUs (AMD EPYC).", "RPBE single point on a slab in our DFT code, with a search for lower electronic states, 2 runs (126 to 130 atoms): 55 to 150 s each on 16 vCPUs (Intel Xeon).", "rev-vdW-DF2 force constants of an adsorbate by finite differences in our DFT code (130 atoms): 656 s on 16 vCPUs (AMD EPYC)."]}